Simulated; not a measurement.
{"property": "migration barrier of a dopant or an impurity", "host": "C", "host_structure": "diamond-cubic", "guest": "Ge", "defect": "interstitial Ge", "charge": 2, "unpaired_electrons": 0, "choice_of_charge": "A rough first look in r²SCAN tried the charges +4, +2 and 0. This one was taken as the lowest of those over part of the gap. It needn't be the stable one at a given Fermi level.", "definition": "The highest point of the lowest path that was found on which the guest can travel without end in at least one direction, counted from the defect's lowest form (a form is a relaxed local minimum), at a fixed charge and spin. As for diffusion in equilibrium, the path needn't pass through that form, though a guest that starts there has to get out of it first. The guest may take a host atom's site while that atom stays beside it (within 3.3 Å for the lowest form, unless the path has a lower one, and about 4.7 Å on the way, or 0.3 Å more in the larger cell). It leaves out the energy to form the defect, and any trapping at others.", "method": "Plane-wave PAW DFT in our DFT code, on the host's r²SCAN lattice, with the supercell fixed and all atoms free. Forms were relaxed from many starts and joined by climbing-image elastic bands, in r²SCAN at 420 eV, in 128 sites with one mean-value k-point. The search then went on from its low forms and hops in 432 sites with the Γ point. In all it took 113 relaxations and 127 bands in r²SCAN. r²SCAN's barrier is from single points on the deciding structures, at 520 eV with one mean-value k-point. HSE06's adds to each of those the change from r²SCAN to HSE06 in the 128-site cell, where both relaxed the forms and the bands. HSE06 had no search of its own. The barrier has no spin polarisation. Single points at 420 eV, with the searches' k-points, then tested the lowest form and the highest saddle against r²SCAN's triplet and, if that lay under 2.5 eV above, against a start with opposite spins. Warnings about magnetism can come from those. A charged cell has a uniform background, and no correction, which would nearly cancel in a barrier. There is no zero-point, thermal, spin–orbit or added dispersion term.", "known_errors": "Against measured barriers of interstitials, r²SCAN missed 13 in covalent semiconductors, mostly silicon, by 0.11 eV on average (at worst 0.75 too low); 5 of H, Li and He in TiO₂, SnO₂ and In₂O₃ by 0.42 eV on average (at worst 1.15 too low); and 10 loosely measured ones, most in nitrides, by 0.43 eV on average (at worst 1.15 too low). HSE06 did about as well. None was of a halogen or in HfO₂, ZrO₂ or Al₂O₃, and a measured barrier can include trapping or be along a harder direction. The search can miss a lower form or path. A second one, with other random starts and twice the effort, moved 3 of 97 barriers by over 0.1 eV. VASP, on the same structures, came within 0.02 eV of 18 r²SCAN barriers of closed-shell defects in hosts with a gap, on average, and 0.11 at worst.", "migration_barrier_eV": {"r2SCAN": 5.19, "HSE06": 5.05}, "r2SCAN_barrier_is_for_travel": "in all three dimensions", "directions": {"about": "These are r²SCAN's as relaxed, and those by extent count from form A. Directions and planes are in the conventional cell, and stand for their equivalents, which together may span more dimensions than one path does. All but the lowest had a lighter search, and so are upper bounds.", "r2SCAN_barriers_by_extent_of_travel_eV": {"in all three dimensions": 5.21}, "if_it_never_rests_on_a_host_site": {"r2SCAN_barrier_eV": 2.16, "from_a_form_whose_r2SCAN_energy_is_eV": 3.05, "which_is": "Ge 0.6 Å from a site of C, with a displaced C atom 1.9 Å from it. Nearest to the guest are 5 C at 1.76 to 2.02 Å."}}, "path": {"about": "Structures and energies here are r²SCAN's as relaxed, before the final single points, and energies count from form A. A letter stands for all of a form's copies by symmetry, and a hop may be taken either way. Up to five of the lowest forms are listed, with those on the path. Other atoms than those named may lie well off their sites.", "forms": {"A": {"r2SCAN_energy_eV": 0.0, "is": "Ge on a site of C, with a displaced C atom 2.7 Å from it. Nearest to the guest are 4 C at 1.78 to 1.85 Å."}, "B": {"r2SCAN_energy_eV": 0.76, "is": "Ge on a site of C, with a displaced C atom 2.1 Å from it. Nearest to the guest are 4 C at 1.76 to 1.86 Å and 1 C at 2.08 Å."}, "C": {"r2SCAN_energy_eV": 0.89, "is": "Ge on a site of C, with a displaced C atom 3.2 Å from it. Nearest to the guest are 4 C at 1.77 to 1.79 Å."}, "D": {"r2SCAN_energy_eV": 1.51, "is": "Ge on a site of C, with a displaced C atom 2.4 Å from it. Nearest to the guest are 4 C at 1.74 to 1.79 Å."}, "E": {"r2SCAN_energy_eV": 1.53, "is": "Ge on a site of C, with a displaced C atom 1.8 Å from it. Nearest to the guest are 4 C at 1.77 to 1.80 Å and 1 C at 2.07 Å."}, "F": {"r2SCAN_energy_eV": 3.05, "is": "Ge 0.6 Å from a site of C, with a displaced C atom 1.9 Å from it. Nearest to the guest are 5 C at 1.76 to 2.02 Å."}, "G": {"r2SCAN_energy_eV": 5.09, "is": "Ge between the sites. Nearest to the guest are 8 C at 1.76 to 2.06 Å."}}, "hops": [{"hop": 1, "between": ["A", "B"], "largest_moves": "C by 1.3 Å and C by 1.1 Å", "r2SCAN_energies_along_it_eV": [0.0, 1.43, 2.62, 1.87, 1.64, 1.27, 0.76]}, {"hop": 2, "between": ["B", "E"], "largest_moves": "C by 0.6 Å and C by 0.5 Å", "r2SCAN_energies_along_it_eV": [0.76, 1.09, 1.71, 1.61, 1.53]}, {"hop": 3, "between": ["B", "F"], "largest_moves": "C by 0.8 Å and Ge by 0.6 Å", "r2SCAN_energies_along_it_eV": [0.76, 1.38, 1.56, 1.99, 3.43, 3.05]}, {"hop": 4, "between": ["F", "G"], "largest_moves": "C by 0.8 Å and Ge by 0.6 Å", "r2SCAN_energies_along_it_eV": [3.05, 3.46, 4.83, 5.21, 5.09], "is_the_highest": true}, {"hop": 5, "between": ["G", "G"], "largest_moves": "Ge by 0.6 Å", "r2SCAN_energies_along_it_eV": [5.09, 5.14, 5.15, 5.14, 5.09]}], "a_sequence_of_hops_that_repeats": [1, 2, 2, 3, 4, 5, 4, 3, 1], "at_the_highest_saddle": "Nearest to the guest are 8 C at 1.75 to 2.12 Å."}, "r2SCAN_as_relaxed_by_sites_in_the_supercell_eV": {"128": 5.02, "432": 5.21, "128, for the larger cell's form and saddle": 5.12}, "structures": {"about": "The cells are the host's r²SCAN ones. The atoms are those within 4.5 Å of the guest, in Å from it, as r²SCAN relaxed them. The saddle needn't lie beside the lowest form.", "space_group": "Fd-3m (227)", "conventional_cell_ang": [[3.56, 0.0, 0.0], [0.0, 3.56, 0.0], [0.0, 0.0, 3.56]], "supercell_ang": [[0.0, 10.68, 10.68], [10.68, 0.0, 10.68], [10.68, 10.68, 0.0]], "lowest_form": ["Ge 0.00 0.00 0.00", "C -1.09 0.97 1.01", "C 0.97 -1.09 1.01", "C -1.05 -1.05 -1.05", "C 0.95 0.95 -1.28", "C 1.60 1.60 0.55", "C 1.75 -1.89 -0.01", "C -1.89 1.75 -0.01", "C -0.17 1.76 1.91", "C 1.76 -0.17 1.91", "C -1.89 -0.05 1.80", "C -0.05 -1.89 1.80", "C 1.77 -0.11 -1.95", "C -0.11 1.77 -1.95", "C -1.86 -1.86 -0.04", "C -0.07 -1.88 -1.85", "C -1.88 -0.07 -1.85", "C 1.84 1.84 -0.71", "C 0.73 2.61 1.04", "C 2.61 0.73 1.04", "C 2.60 -0.96 -0.93", "C -0.96 2.60 -0.93", "C 0.80 0.80 2.72", "C -0.96 -0.96 2.66", "C 0.82 -2.75 -0.92", "C -2.75 0.82 -0.92", "C -2.74 -0.95 0.86", "C -0.95 -2.74 0.86", "C 0.82 -0.98 -2.76", "C -0.98 0.82 -2.76", "C 3.48 -0.06 -0.02", "C -0.06 3.48 -0.02", "C -0.08 -0.08 3.58", "C -0.07 -0.07 -3.63", "C -3.63 -0.07 -0.03", "C -0.07 -3.63 -0.03", "C 2.63 -2.77 0.87", "C -2.77 2.63 0.87", "C -1.01 2.64 2.73", "C 2.64 -1.01 2.73", "C 2.65 0.81 -2.80", "C 0.82 -2.77 2.68", "C -2.77 0.82 2.68", "C 0.81 2.65 -2.80", "C -0.96 -2.76 -2.73", "C -2.76 -0.96 -2.73", "C -2.75 -2.75 -0.92", "C 2.73 2.73 -1.12", "C 3.51 1.72 1.82", "C 1.72 3.51 1.82", "C 1.71 1.71 3.58", "C -1.86 3.50 1.77", "C 3.50 -1.86 1.77", "C 3.50 -1.85 -1.82", "C -1.85 3.50 -1.82", "C 1.72 1.72 -3.65", "C 1.72 -1.88 3.58", "C -1.88 1.72 3.58", "C 1.72 -3.64 1.76", "C -3.64 1.72 1.76", "C 3.57 1.71 -1.92", "C 1.71 3.57 -1.93", "C -1.85 -1.85 3.54", "C 1.71 -3.63 -1.81", "C -3.63 1.71 -1.81", "C 1.72 -1.87 -3.62", "C -1.87 1.72 -3.62", "C -1.85 -3.63 1.75", "C -3.63 -1.85 1.75", "C -1.85 -1.85 -3.61", "C -3.63 -1.85 -1.81", "C -1.85 -3.63 -1.81"], "highest_saddle": ["Ge 0.00 0.00 0.00", "C -0.35 0.06 -1.71", "C 1.14 1.33 -0.13", "C 0.20 -1.63 0.68", "C -1.45 -0.54 -1.04", "C -1.95 0.24 0.35", "C 1.08 -0.68 1.58", "C -0.78 1.22 1.46", "C 1.99 0.31 0.66", "C 0.11 2.16 0.61", "C 0.09 0.26 2.37", "C 0.84 -0.69 -2.25", "C 1.79 -1.50 -1.24", "C 0.97 -2.44 -0.34", "C -0.94 1.23 -2.29", "C 2.73 -0.61 -0.34", "C -1.82 -1.80 -1.32", "C -0.83 -2.42 1.44", "C -1.77 2.08 -1.29", "C -2.73 1.23 -0.41", "C 1.84 2.06 -1.23", "C -2.65 -0.64 1.37", "C -0.84 2.95 -0.36", "C -1.73 -1.51 2.29", "C -0.85 -0.63 3.21", "C 2.81 1.18 1.51", "C 1.91 -1.54 2.40", "C -0.87 -2.50 -2.21", "C 0.96 3.01 1.48", "C 0.01 -1.58 -3.12", "C 1.78 0.26 -3.05", "C -1.75 2.04 2.30", "C 0.04 -3.33 -1.25", "C -2.72 -0.53 -2.23", "C 0.96 1.17 3.24", "C 2.69 1.14 -2.13", "C 1.85 2.07 2.35", "C -1.83 0.32 -3.17", "C -2.68 -2.49 -0.37", "C 0.02 2.07 -3.07", "C 0.92 2.93 -2.14", "C -1.73 -3.32 0.53", "C 3.60 0.27 -1.25", "C 1.85 -3.32 0.53", "C -3.61 0.31 -1.30", "C -3.55 -1.54 0.50", "C 2.74 -2.42 1.44", "C 3.61 -1.52 0.54", "C 0.04 3.83 -1.26", "C 2.74 2.96 -0.35", "C 0.05 -3.31 2.33", "C -0.89 -0.64 -3.98", "C 0.95 -2.42 3.23", "C -3.56 2.08 0.51", "C -2.64 2.94 1.40", "C 2.69 -2.39 -2.14", "C 0.91 1.16 -3.94", "C -3.53 0.27 2.28", "C 3.63 2.06 0.55", "C -1.74 3.83 0.52", "C -2.63 1.15 3.19", "C 1.84 3.85 0.54", "C -0.85 -4.21 -0.36", "C 2.76 -0.63 3.25", "C 3.66 0.27 2.36", "C 0.05 -1.52 4.10", "C -0.84 2.94 3.20", "C -1.74 0.26 4.09"]}, "warnings_in_any_run_including_those_set_aside": {"cutoff_below_recommended": "The cutoff of 420 eV is below the recommended 500 eV.", "neb_end_point": "The first end point has a residual force of 0.208 eV/Å, so the barrier from this end point is underestimated.", "barrier_in_doubt": "The path is highest at an end point, so it has no barrier, to the accuracy of force_tolerance.", "lost_moment": "An atom or the cell lost its initial magnetic moment."}, "run_times": ["a first look at one charge, with several r²SCAN relaxations side by side, in our DFT code (129 atoms): 107 s on 16 vCPUs (AMD EPYC).", "a stretch of the search, which is many r²SCAN relaxations and elastic bands, in our DFT code, 3 runs (129 to 433 atoms): 953 to 6,131 s each on 16 vCPUs (AMD EPYC).", "r²SCAN single point, in our DFT code, 2 runs (129 atoms): 14 to 17 s each on 16 vCPUs (AMD EPYC).", "r²SCAN single point, at the higher cutoff and on the finer mesh, in our DFT code, 4 runs (433 atoms): 67 to 73 s each on 16 vCPUs (AMD EPYC).", "relaxations in r²SCAN and then in HSE06, in our DFT code (129 atoms): 75 s on 16 vCPUs (AMD EPYC).", "elastic bands in r²SCAN and then in HSE06, with their ends' relaxations, in our DFT code, 3 runs (129 atoms): 241 to 526 s each on 16 vCPUs (AMD EPYC).", "HSE06 single point, in our DFT code (129 atoms): 36 s on 16 vCPUs (AMD EPYC).", "r²SCAN single points that test a closed shell against spin-polarised states, in our DFT code (433 atoms): 367 s on 16 vCPUs (AMD EPYC).", "r²SCAN and HSE06 single points that test a closed shell against spin-polarised states, in our DFT code, 2 runs (129 atoms): 219 to 224 s each on 16 vCPUs (AMD EPYC)."]}